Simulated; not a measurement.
{"formula": "Au4Zn2In", "space_group": "Cmcm", "property": "electric field gradients and quadrupole couplings", "method": {"name": "r²SCAN", "program": "dft", "known_error": "These runs use's own PAW data, which differ from the ground state's."}, "notes": ["The gradients are for atoms at rest. Vzz is the tensor's principal value of largest size. A coupling is the size of eQVzz/h, for the isotope's tabulated quadrupole moment Q (Stone, IAEA, INDC(NDS)-0833, 2021). A site's number counts its element's sites in the structure's order.", "Spin–orbit coupling is left out, which can move the gradients at and beside Au and In. In our tests it moved some heavy elements' by next to nothing, and Bi's in Bi₂Se₃ by over half."], "caution": "Some of these results are doubtful; see the notes after them.", "values": {"sites": {"Au1": {"Vzz_1e21_V_per_m2": -24.3, "asymmetry": 0.31, "Vzz_axis": "towards a neighbouring Au", "isotope": "197Au", "quadrupole_coupling_size_MHz": 321, "highest_NQR_line_MHz": 163}, "Au2": {"Vzz_1e21_V_per_m2": 11.7, "asymmetry": 0.05, "Vzz_axis": "along a", "isotope": "197Au", "quadrupole_coupling_size_MHz": 155, "highest_NQR_line_MHz": 77.6}, "Au3": {"Vzz_1e21_V_per_m2": -16.3, "asymmetry": 0.33, "Vzz_axis": "towards a neighbouring Au", "isotope": "197Au", "quadrupole_coupling_size_MHz": 215, "highest_NQR_line_MHz": 110}, "Zn": {"Vzz_1e21_V_per_m2": -3.95, "asymmetry": 0.12, "isotope": "67Zn", "quadrupole_coupling_size_MHz": 11.7, "highest_NQR_line_MHz": 3.49}, "In": {"Vzz_1e21_V_per_m2": 18.8, "asymmetry": 0.32, "isotope": "115In", "quadrupole_coupling_size_MHz": 351, "highest_NQR_line_MHz": 57.9}}}, "structure": {"cell": {"a": 4.922, "b": 7.476, "c": 13.551}, "sites": [["Au", "4a", 0, 0, 0], ["Au", "4c", 0, 0.4005, 0.25], ["Au", "8f", 0, 0.2872, 0.6291], ["Zn", "8f", 0, 0.3522, 0.0601], ["In", "4c", 0, 0.0441, 0.25]], "relaxed_in": "r²SCAN", "starting_structure": "a calculated one from the Alexandria database"}, "ground_state": {"method": "r²SCAN", "program": "dft", "energy_above_hull_meV_per_atom": 78, "magnetic_order": "none"}, "notes_on_the_results": {"notes": ["By Löwdin's projections in the DFT code, Au1's d orbitals hold 9.78 electrons, and dxy + dx²−y² − (dxz + dyz)/2 − dz² is +0.05, with z along the axis of Vzz; Au2's d orbitals hold 9.68 electrons, and dxy + dx²−y² − (dxz + dyz)/2 − dz² is +0.01, with z along the axis of Vzz; Au3's d orbitals hold 9.75 electrons, and dxy + dx²−y² − (dxz + dyz)/2 − dz² is +0.03, with z along the axis of Vzz. These counts move charge from anions to cations, so they compare only between sites with like neighbours, and to about 0.03 electron. A positive imbalance makes Vzz more positive, but uneven p orbitals, which aren't counted, often outweigh it.", "The gradient at Au1, Au2 and Au3 is less sure than the known error says. Those of linear gold(I) were 11 to 38% too small, and those of square-planar gold(III) up to 1.9 mm/s off, most of all where the measured one is near zero.", "At Zn and In, a coarser mesh of k-points may change the gradient by up to a quarter, or by 0.04 × 10²¹ V/m² where it is small."]}, "run_times": {"this_property": ["r²SCAN single point with electric field gradients (14 atoms, 784 k-points): 5.1 min on 4 vCPUs (Intel Xeon).", "r²SCAN single point with electric field gradients on a coarser k-mesh as a check (14 atoms, 384 k-points): 34 s on 4 vCPUs (Intel Xeon).", "r²SCAN single point (14 atoms, 384 k-points): 38 s on 16 vCPUs (Intel Xeon).", "Together these used 33 vCPU-minutes."]}}